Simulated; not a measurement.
{"formula": "Sr4RhTaO8", "space_group": "Cmmm", "property": "point defect", "of": {"defect": "Ta vacancy"}, "method": {"name": "HSE06 supercell at one k-point, with the atoms held where r²SCAN left them after a search in PBEsol, and corrected for its size", "program": "VASP 6.6.1, with our DFT code for the band gap and the permittivities, and pydefect 0.10.1 for the correction"}, "notes": ["Charges from +1 to −5 were calculated, in a supercell of 84 atoms whose images lie 11.1 Å apart. There, at one mean-value k-point, away from Γ, VASP relaxed 37 defect structures with PBEsol, and then, with r²SCAN, the best at each charge that the defect held. A relaxation stops, often at its first step in the second functional, once it is predicted to gain under 4 meV more in the first or 8 meV in the second, and that gain is counted. One that runs out of steps may have up to 50 meV left. The size correction (after Kumagai and Oba) uses a static permittivity of 13 to 21 by axis.", "VASP then ran HSE06 on seven of the defect's structures and on the perfect cell, with the atoms held. Those are the states that were stable in r²SCAN or might become so, and the hybrid hasn't tested any other charge. The valence-band top is the perfect cell's highest level, moved by r²SCAN's step from its k-point to the true top, and the gap of 3.5 eV is HSE06's by our DFT code. These values leave out spin–orbit coupling, which hardly changes the ground state's gap.", "The remaining notes are on the crystal's structure and ground state.", "In our tests on compounds of Rh, Ir, Pd, Pt or Au with oxygen or a halogen, the gap in r²SCAN was typically 30 to 50% narrower than HSE06's, which may itself be too wide."], "caution": "Some of these results are doubtful; see the notes after them.", "values": {"stable_charges": null, "transition_levels": null}, "structure": {"cell": {"a": 5.574, "b": 12.697, "c": 5.568}, "sites": [["Sr", "4i", 0, 0.3524, 0], ["Sr", "4j", 0, 0.1453, 0.5], ["Rh", "2a", 0, 0, 0], ["Ta", "2c", 0.5, 0, 0.5], ["O", "4i", 0, 0.1642, 0], ["O", "4j", 0, 0.34, 0.5], ["O", "8o", 0.2529, 0, 0.2539]], "relaxed_in": "r²SCAN", "starting_structure": "a guess, made by putting other elements into another crystal's structure, and relaxing or resizing it with learned potentials"}, "ground_state": {"method": "r²SCAN", "program": "our DFT code", "energy_above_hull_meV_per_atom": 0, "magnetic_order": "none"}, "notes_on_the_results": {"notes": ["Its levels in HSE06 aren't settled, since not every run finished soundly.", "Counting from the valence-band top, the study from r²SCAN's energies, in the same gap, has (0/−1) not settled; (−1/−2) not settled; (−2/−4) at 1.62 eV; (−4/−5) at 2.11 eV. Not all of that study's levels are settled.", "These further numbers aren't settled. By HSE06's own states, at −3, −4 and −5, (−3/−4) lies 0.82 eV above the valence-band top, and (−4/−5) lies 1.59 eV above the valence-band top."], "on_the_method": {"known_error": "This sort of defect wasn't checked systematically, but donors' levels deeper than 0.1 eV were 0.3 eV from measured ones on average, and anion vacancies' 0.5 eV."}}, "run_times": {"this_property": ["Our DFT code, r²SCAN single point (14 atoms, 48 k-points): 13 s on 4 vCPUs (Intel Xeon).", "Our DFT code, HSE06 single point with band energies (14 atoms, 48 k-points, bands at 3 k-points): 2.2 min on 16 vCPUs (Intel Xeon).", "Our DFT code, r²SCAN single point with band energies (14 atoms, 162 k-points, bands at 4 k-points): 22 s on 4 vCPUs (Intel Xeon).", "Our DFT code, r²SCAN DFPT Γ-point phonons, permittivity and Born charges with their ground state (14 atoms, 96 k-points, further k-points of its own for the field's response): 52 s on 16 vCPUs (AMD EPYC).", "pydefect, finite-size charge corrections, 52 runs: 2 to 5 s each on 4 vCPUs, summing to 2.0 min.", "Its runs, timed or not, include those on the perfect crystal, and the semilocal search for the defect's structures."]}}